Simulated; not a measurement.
{"formula": "Mo2CoRh", "space_group": "Pmmm", "property": "magnetic ground state among collinear orders", "method": {"name": "r²SCAN", "program": "dft", "known_error": "On metals of V to Ni other than oxides and halides in our tests, it told rightly whether a magnet has a net moment or is an antiferromagnet in 82 of 96, made strong magnets' net moments 14% too large on average, and gave moments to 13 of 22 that have no magnetic order. Its competing phases and elements may have used any of our builds. Put on one zero, their energies agreed within 0.13 meV per atom in nine of ten, but about one magnetic run in fifty ended in another state."}, "notes": ["The moments are spins alone, and a site's is that within a sphere whose radius is about 0.4 of its atom's shortest bond.", "r²SCAN puts the magnetic metals Cr, Fe and Co too low in energy beside many of their compounds, so one that has been made can seem unstable, most of all where that element is among its competing phases.", "Plain r²SCAN's moments in the antiferromagnetic metals that we tested were about right where the measured ones are large, but 1 to 2 μB too high where those are about 2 μB or less. Plain r²SCAN also gives moments, small or large, to many metals that have no magnetic order."], "caution": "Some of these results are doubtful; see the notes after them.", "values": {"magnetic_order": "antiferromagnetic", "kind_of_order_is_decided_in_this_method": true, "net_moment_μB_per_formula_unit": 0.0, "site_moments_μB": {"Co": [1.41, -1.41]}, "list_of_orders": [{"order": "the ground state's order (spins opposed in none of the Co–Co pairs at 2.71 Å, all at 3.79 Å, all at 5.39 Å and none at 5.41 Å)", "energy_meV_per_magnetic_atom": -122}, {"order": "spins opposed in all of the Co–Co pairs at 2.71 Å, all at 3.79 Å, none at 5.39 Å and none at 5.41 Å", "energy_meV_per_magnetic_atom": -118}, {"order": "spins opposed in all of the Co–Co pairs at 2.71 Å, all at 3.79 Å, all at 5.39 Å and none at 5.41 Å", "energy_meV_per_magnetic_atom": -115}, {"order": "spins opposed in half of the Co–Co pairs at 2.71 Å, all at 3.79 Å, all at 5.39 Å and all at 5.41 Å", "energy_meV_per_magnetic_atom": -108}, {"order": "parallel spins", "energy_meV_per_magnetic_atom": 0}]}, "structure": {"cell": {"a": 2.711, "b": 3.789, "c": 5.385}, "sites": [["Mo", "2q", 0, 0, 0.2393], ["Co", "1f", 0.5, 0.5, 0], ["Rh", "1h", 0.5, 0.5, 0.5]], "relaxed_in": "r²SCAN", "starting_structure": "a calculated one from the Alexandria database"}, "ground_state": {"method": "r²SCAN", "program": "dft", "energy_above_hull_meV_per_atom": 81}, "notes_on_the_results": {"notes": ["By their coarse meshes of k-points, the list's energies can be several meV off.", "Spins are parallel out to 2.71 Å, and opposed in all of the Co–Co pairs at 3.79 Å and in all at 4.66 Å. The spins form alternating (011) layers, 3.1 Å apart.", "This is the lowest state found from 11 collinear starts. The list's distances and energies, per Co, are from rougher runs with fewer k-points, on the structure relaxed from parallel spins. With the two compared states relaxed and with the full k-points, this state lies 118 meV per Co below parallel spins. The list leaves out further states, from −101 up."]}}